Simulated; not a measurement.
{"formula": "SrTeS3", "space_group": "Pna2_1", "property": "spontaneous polarisation and its reversal", "method": {"name": "r²SCAN+rVV10, with a search for a non-polar structure from which the Berry phase could be followed, at 0 K", "program": "The DFT code, with our own scripts for that search", "known_error": "In our tests on eight crystals a second program repeated the reference's energy within about 4 meV per atom, but those references all had sound paths to their crystals, and lay less than 200 meV per atom above them."}, "notes": ["The reference was relaxed with its symmetry held, and is given with its own axes, origin and order of sites.", "Of six far references that were found, DFT was given only the two that a learned potential, PET-OMat, chose after relaxing each itself. No value here is the potential's.", "References were sought only in the crystal's primitive cell. An antipolar order that needs a larger cell wasn't tried, and could lie far lower, even below the crystal.", "The values leave out spin–orbit coupling.", "The remaining notes are on the crystal's structure and ground state.", "The gap in r²SCAN+rVV10 is typically 20 to 30% too narrow, by our tests."], "caution": "Some of these results are doubtful; see the notes after them.", "structure": {"cell": {"a": 7.684, "b": 6.912, "c": 10.045}, "sites": [["Sr", "4a", 0.1056, 0.0414, 0], ["Te", "4a", 0.04, 0.5381, 0.214], ["S", "4a", 0.0368, 0.3576, 0.4965], ["S", "4a", 0.1714, 0.8205, 0.3036], ["S", "4a", 0.2058, 0.8431, 0.6833]], "relaxed_in": "r²SCAN+rVV10", "starting_structure": "a calculated one from the Alexandria database"}, "values": {"spontaneous_polarisation_μC_per_cm2": null, "switching_barrier_upper_bound_meV_per_atom": null, "polar_well_depth_upper_bound_meV_per_atom": null, "ideal_switching_field_upper_bound_MV_per_cm": null, "reference_energy_above_the_crystal_meV_per_atom": 70.9, "reference_structure": {"space_group": "Pnma", "cell": {"a": 7.369, "b": 9.916, "c": 6.804}, "sites": [["Sr", "4c", 0.0891, 0.25, 0.4674], ["Te", "4a", 0, 0, 0], ["S", "4c", 0.4674, 0.25, 0.6169], ["S", "8d", 0.1909, 0.5548, 0.6842]]}}, "ground_state": {"method": "r²SCAN+rVV10", "program": "dft", "energy_above_hull_meV_per_atom": 25, "magnetic_order": "none"}, "notes_on_the_results": {"notes": ["No polarisation or barrier is given. The reference is a non-polar structure halfway to the reversed crystal, but it has no gap, or one under 0.15 eV, in r²SCAN+rVV10 (whose gaps are usually too narrow). Each atom is taken straight to a nearby place of its kind in the reversed copy, so routes on which a group turns far, and most on which layers slide, aren't tried.", "With no path to it, a reference this high says little of how firmly the crystal is polar, and no depth is given for the polar well.", "The search went on to far references, which take a large shear, or a shift of over 1.2 Å for some atom or 0.56 Å as a root mean square. Their paths' values are printed only for comparison, since a real crystal may well not switch by so long a route.", "A far one, in space group C222_1, lies 90.2 meV per atom above the crystal. Its unrelaxed path's barrier is 90.2 meV per atom, and it carries 29.9 μC/cm².", "A far one, in space group Pnna, lies 109 meV per atom above the crystal. Its unrelaxed path's barrier is 109 meV per atom, and it carries 29.9 μC/cm².", "The remaining notes are on the crystal's structure and ground state.", "The crystal lies 25 meV per atom above another structure of this formula, one built by analogy with a form of SrSnS₃, in space group P2_12_12_1."]}, "run_times": {"this_property": ["r²SCAN+rVV10 relaxation, 6 runs (20 atoms): from 11 s (32 k-points, 2 steps) to 27 s (32 k-points, 11 steps) on 16 vCPUs (AMD EPYC), summing to 98 s.", "r²SCAN+rVV10 single point, 4 runs (20 atoms): from 12 s (90 k-points) to 19 s (200 k-points) on 16 vCPUs (AMD EPYC), summing to 56 s.", "The learned potential PET-OMat, screening of polarisation-switching paths (20 atoms, 6 paths): 28 s on 4 vCPUs (AMD EPYC).", "r²SCAN+rVV10 single point with band energies, 6 runs (20 atoms, 54 k-points): from 10 s (bands at 15 k-points) to 31 s (bands at 67 k-points) on 16 vCPUs, summing to 1.8 min.", "r²SCAN+rVV10 single point with Berry-phase polarisation, 21 runs (20 atoms): from 10 s (75 k-points) to 22 s (60 k-points) on 16 vCPUs, summing to 5.1 min.", "Together these used 2.5 vCPU-hours."]}}